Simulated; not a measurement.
{"material": "amorphous Zr₅₄Al₂₃Sc₂₃ oxide", "nominal_atomic_percent": {"Al": 8.3, "O": 63.9, "Sc": 8.3, "Zr": 19.49}, "how_its_cells_were_made": "The learned potential PET-MAD-S 1.6 cooled 6 melts of about 97 atoms (starting temperature 3500 to 4300 K) at 77 to 96 K/ps, with its pressure corrected to DFT's, to 45% of their starting temperature, and then to 300 K in a few ps. VASP, in r²SCAN+rVV10 without spin, then relaxed each glass's atoms and volume at 0 K. Springs kept the hot anions from pairing. So fast a quench leaves more disorder than a real glass has, and the composition may really crystallise or unmix.", "cell": "Number 5 of 6. One cell's values scatter about the glass's.", "atoms_in_the_cell": {"Al": 8, "O": 62, "Sc": 8, "Zr": 19}, "structure": {"method": "A learned potential's quench, last relaxed in r²SCAN+rVV10 by our DFT code.", "cubic_cell_side_angstrom": 10.441, "positions_angstrom": {"Al": [[4.64, 6.88, 3.42], [1.71, 5.76, 4.28], [3.68, 9.94, 10.24], [2.08, 2.87, 4.93], [7.62, 9.78, 5.76], [2.88, 4.25, 8.86], [0.37, 10.0, 0.79], [8.22, 3.04, 4.48]], "O": [[8.94, 6.75, 6.52], [9.36, 5.71, 0.79], [3.02, 6.24, 3.16], [6.16, 7.73, 3.76], [9.11, 0.62, 8.16], [9.05, 5.47, 8.64], [9.38, 9.69, 6.02], [4.98, 6.12, 1.74], [0.79, 7.42, 8.73], [6.47, 0.29, 6.76], [0.87, 6.05, 5.89], [6.12, 8.34, 8.85], [6.67, 3.45, 8.91], [6.85, 10.29, 4.24], [0.9, 5.01, 2.86], [4.1, 10.32, 5.97], [2.15, 6.7, 0.68], [1.77, 10.05, 3.24], [4.48, 0.69, 3.34], [1.32, 8.74, 6.61], [3.6, 5.21, 7.49], [6.02, 2.86, 6.38], [4.26, 3.43, 1.83], [7.58, 5.55, 2.89], [9.33, 2.98, 7.84], [1.67, 0.95, 5.65], [6.62, 0.42, 1.46], [6.81, 3.32, 1.01], [3.73, 2.7, 8.62], [8.37, 1.75, 5.67], [8.84, 7.55, 4.01], [9.05, 0.25, 0.47], [3.8, 10.17, 8.5], [0.68, 10.16, 9.49], [8.61, 8.43, 9.09], [1.91, 2.58, 3.19], [0.84, 1.34, 1.09], [6.71, 6.06, 9.83], [1.31, 7.66, 4.1], [5.34, 5.4, 4.35], [3.92, 1.1, 0.47], [2.8, 4.52, 4.99], [1.3, 4.93, 8.31], [6.49, 0.97, 9.37], [10.42, 8.43, 1.59], [0.45, 3.23, 5.68], [6.56, 2.79, 3.8], [6.86, 8.24, 6.3], [3.68, 7.7, 5.98], [1.5, 4.02, 0.31], [3.93, 5.01, 10.08], [2.29, 9.61, 0.86], [3.71, 2.44, 5.73], [9.28, 2.95, 0.33], [7.33, 8.38, 1.37], [9.16, 2.58, 3.07], [1.22, 1.79, 8.03], [3.73, 7.6, 8.64], [4.89, 8.88, 0.57], [6.3, 5.8, 6.77], [3.89, 8.54, 3.14], [8.46, 4.55, 5.32]], "Sc": [[10.23, 7.89, 5.38], [7.99, 4.46, 10.09], [2.53, 9.37, 4.98], [10.24, 9.09, 8.15], [5.24, 2.52, 10.21], [8.06, 1.75, 1.58], [0.49, 5.89, 9.99], [0.29, 3.31, 1.99]], "Zr": [[7.55, 6.92, 8.09], [2.75, 1.04, 2.19], [4.7, 4.45, 6.09], [4.94, 6.9, 10.18], [5.76, 9.46, 2.66], [2.23, 6.89, 7.41], [5.51, 1.29, 5.05], [2.89, 4.92, 1.53], [5.96, 4.32, 2.54], [7.35, 2.01, 7.73], [3.04, 1.24, 7.36], [4.91, 8.8, 7.19], [7.26, 9.68, 10.17], [9.92, 4.79, 6.85], [8.72, 7.14, 2.04], [2.01, 8.05, 2.23], [10.29, 1.67, 9.54], [10.23, 1.41, 6.43], [7.31, 6.41, 4.96]]}}, "density": {"method": "The volume that VASP's r²SCAN+rVV10 gave after the learned potential's quench.", "known_error": "It was 4% from the measured density (root mean square) in 45 oxide glasses and dense films.", "g_per_cm3": 4.81}, "thermal_conductivity": {"method": "Calculated by the harmonic theory of Allen and Feldman, in r²SCAN+rVV10 without spin, by our plane-wave PAW DFT code. That relaxed the cell's atoms again at its volume, to 0.003 eV/Å, and found its force constants by perturbation theory, at 500 eV and Γ. They were interpolated to 4×4×4 wavevectors, with the long-ranged forces of the Born charges. A mode's diffusivity sums its couplings to the others by the heat flux, and we gave that sum's delta function a Gaussian's standard deviation of 1.3 meV, which is four spacings of the lower half of the modes. The modes have Bose–Einstein statistics, and the structure is frozen at every temperature. Anharmonicity, the long free paths of sound waves, any electrons' heat and a film's interfaces are left out.", "known_error": "It usually reads low, and it failed its check on films. For about 55 bulk oxide glasses at room temperature, it gave a median 0.8 of the measured value, and 0.65 to 1.1 for eight in ten. About a quarter of those were measured as diffusivities, which we multiplied by our own heat capacities. For 19 oxide and nitride films the median was 0.8 too, but that range was 0.5 to 1.6, and it predicted the changes between one laboratory's films no better than assuming none. In–Zn and In–Ga–Zn oxides read 0.45 to 0.75, and no oxide of Hf or Zr could be checked. Other temperatures are nearly unchecked, and the cold values can be much lower still, as Si₃N₄'s was at 100 K.", "at_300_k_w_per_m_k": 1.14, "along_x_y_and_z_at_300_k_w_per_m_k": [1.14, 1.13, 1.16], "by_temperature_w_per_m_k": {"100 K": 0.503, "150 K": 0.746, "200 K": 0.924, "250 K": 1.05, "300 K": 1.14, "400 K": 1.25, "500 K": 1.32, "600 K": 1.35}}, "dielectric_response": {"method": "Perturbation theory in r²SCAN+rVV10 by our DFT code, on a shifted 2×2×2 mesh, with the ions' part from the harmonic modes at Γ. One soft mode can dominate that part in a cell.", "known_error": "These weren't themselves checked against measurements. In 356 oxide cells both constants were a median 2% above those of a method in VASP, whose static constant erred by about 25% against measured oxides. That one was 1.6 to 1.8 times too high for five of nine films with much La or Zr, and only 0.4 to 0.6 of the four highest measured constants, those of Nb₂O₅, SrTa₂O₆, LaLuO₃ and a bismuth borate.", "electronic_dielectric_constant": 4.32, "static_dielectric_constant": 20.9, "mean_born_charges_e": {"Al": 3.0, "O": -2.42, "Sc": 3.85, "Zr": 5.0}}, "run_times": ["r²SCAN+rVV10 relaxation, perturbation theory with a field and Allen–Feldman sums in our DFT code (97 atoms): 497 s on 16 vCPUs (AMD EPYC)."]}